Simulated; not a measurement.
{"formula": "Sr2Ni3RhSb4", "space_group": "P-4m2", "property": "Mössbauer parameters", "of": {"nucleus": "121Sb"}, "method": {"name": "r²SCAN", "program": "dft", "known_error": "In our tests its isomer shifts missed 16 measured ones by 0.5 mm/s on average, and its quadrupole couplings missed 83 measured ones of various elements, three of them Sb's, by 10% in the median."}, "notes": ["The parameters are for atoms at rest. Velocities are for the γ ray of 37.13 keV. The coupling is eQVzz, for the ground level's tabulated quadrupole moment Q of −543 mb (Stone, IAEA, INDC(NDS)-0833, 2021). A site's number counts its element's sites in the structure's order.", "The isomer shift is against InSb, from the density at the nucleus by a straight line that is fitted to the measured shifts of 16 sites. In our tests that line put InSb itself at +0.47 mm/s, and not at zero. How well it ranks similar crystals hasn't been tested.", "Spin–orbit coupling is left out, which can move the gradients at and beside Sb. In our tests it moved some heavy elements' by next to nothing, and Bi's in Bi₂Se₃ by over half."], "structure": {"cell": {"a": 4.537, "c": 10.212}, "sites": [["Sr", "2g", 0, 0.5, 0.2454], ["Ni", "1a", 0, 0, 0], ["Ni", "2g", 0, 0.5, 0.6201], ["Rh", "1b", 0.5, 0.5, 0], ["Sb", "1c", 0.5, 0.5, 0.5], ["Sb", "1d", 0, 0, 0.5], ["Sb", "2g", 0, 0.5, 0.8717]], "relaxed_in": "r²SCAN", "starting_structure": "a calculated one from the Alexandria database"}, "values": {"sites": {"Sb1": {"isomer_shift_mm_per_s": 0.19, "quadrupole_coupling_mm_per_s": 9.28, "Vzz_1e21_V_per_m2": -21.2, "asymmetry": 0, "Vzz_axis": "along c"}, "Sb2": {"isomer_shift_mm_per_s": 0.18, "quadrupole_coupling_mm_per_s": 9.59, "Vzz_1e21_V_per_m2": -21.9, "asymmetry": 0, "Vzz_axis": "along c"}, "Sb3": {"isomer_shift_mm_per_s": 1.85, "quadrupole_coupling_mm_per_s": 0.52, "Vzz_1e21_V_per_m2": -1.18, "asymmetry": 0.16, "Vzz_axis": "at right angles to c"}}, "mean_isomer_shift_mm_per_s": 1.02}, "ground_state": {"method": "r²SCAN", "program": "dft", "energy_above_hull_meV_per_atom": 15, "magnetic_order": "none"}, "notes_on_the_results": {"notes": ["By Löwdin's projections, Sb1's valence shell holds 1.60 s and 3.52 p electrons, of which the p orbital along the axis of Vzz holds 1.34 electrons, and the two across it 1.09 each on average; Sb2's valence shell holds 1.60 s and 3.51 p electrons, of which the p orbital along the axis of Vzz holds 1.34 electrons, and the two across it 1.08 each on average; Sb3's valence shell holds 1.50 s and 3.61 p electrons, of which the p orbital along the axis of Vzz holds 1.18 electrons, and the two across it 1.22 each on average. These counts move charge from anions to cations, so they compare only between sites with like neighbours, and to about 0.03 electron. In our tests such counts followed large changes of a gradient, but not always those of about 10%. In a few test crystals an s electron was worth about −19 mm/s of shift, and a p electron +1."]}, "run_times": {"this_property": ["r²SCAN single point with electric field gradients, 2 runs (10 atoms): 26 s (968 k-points) and 42 s (1,960 k-points) on 16 vCPUs (AMD EPYC).", "r²SCAN single point (10 atoms, 432 k-points): 53 s on 4 vCPUs (AMD EPYC).", "Together these used 22 vCPU-minutes."]}}